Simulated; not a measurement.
{"formula": "Co2FeAl", "space_group": "Fm-3m", "property": "dilute substitutional solute", "of": {"solute": "Zn"}, "method": {"name": "r²SCAN supercell, relaxed in a fixed cell and corrected for its strain", "program": "dft", "known_error": "In pure non-magnetic metals, plain r²SCAN missed 22 measured heats of solution by 0.13 eV on average and up to 0.5, 32 changes of volume by 0.6 Å³ and up to 3.8, with transition metals' the worst, and 18 bindings with a vacancy by 0.07 eV and up to 0.2, and all three heats at saturation were 0.3 to 0.7 eV too high; no compound was checked; no magnet was checked in this functional."}, "notes": ["One atom of Zn took the place of one of Al or Co or Fe in a ferromagnetic supercell of 64 atoms that repeats every 9.8 Å, and the atoms were relaxed in the fixed cell. Each of three unlike sites was calculated.", "No site between the atoms was calculated. Each relaxation kept its starting symmetry, so a lower form with less would have been missed. Zero-point motion and the entropy of vibrations are left out.", "The remaining notes are on the crystal's structure and ground state.", "r²SCAN can give a metal moments that are too large, or that the real one lacks, and can choose the wrong order."], "structure": {"cell": {"a": 5.659}, "sites": [["Co", "8c", 0.25, 0.25, 0.25], ["Fe", "4a", 0, 0, 0], ["Al", "4b", 0.5, 0.5, 0.5]], "relaxed_in": "r²SCAN", "starting_structure": "a calculated one from the Materials Project"}, "values": {"replaces": "Al", "heat_of_solution_from_its_element_eV": 0.32, "chemical_potential_of_the_replaced_atom_for_that_heat_from_its_element_eV": -1.12, "replaces_at_saturation": "Co", "heat_of_solution_at_saturation_eV": 0.42, "change_of_volume_Å3_per_solute_atom": -0.4}, "ground_state": {"method": "r²SCAN", "program": "dft", "energy_above_hull_meV_per_atom": 0, "magnetic_order": "ferromagnetic"}, "notes_on_the_results": {"notes": ["Its heat of solution on Al is 0.32 eV, counted from hcp Zn (space group P6_3/mmc). That is for the growth of the host that favours the solute most, with a chemical potential, counted from the element at 0 K, of −1.12 eV for Al, in equilibrium with elemental Co and solid Fe₃Co₄Al from Alexandria. It would be 0.39 eV on Co and 0.74 eV on Fe, in the growth that favours each. So those differences aren't site preferences. In a growth in which the host is poorest in Al, the Zn prefers the site of Al to that of Fe by 0.47 eV. In a growth in which the host is poorest in Co, the Zn prefers the site of Co to that of Al by 0.42 eV. In a growth in which the host is poorest in Fe, the Zn prefers the site of Al to that of Fe by 0.38 eV. At saturation the heat on Co is 0.42 eV, with chemical potentials, counted from the elements at 0 K, of −0.03 eV for Zn and −0.45 eV for Co, in equilibrium with solid CoAl from the Materials Project, solid Fe₃Al from our own calculations and solid Fe₄Zn₉ from the Materials Project. That heat depends on how stable solid Fe₃Al really is, for which only a predicted structure was used. The higher that is, the less dissolves.", "Relaxing moves the nearest atoms: 8 Co by 0.01 Å outwards on average; 6 Fe by 0.01 Å inwards on average. By the cell's stress and the host's bulk modulus, each atom of Zn would shrink the crystal by 0.4 Å³, or 3% of a mean atom's volume. The Zn has next to no moment. It changes the crystal's net moment by −0.12 μB."]}, "run_times": {"this_property": ["Choice of a supercell: 3 s on 16 vCPUs (Intel Xeon).", "r²SCAN single point, 3 runs (4 atoms, 3,456 k-points, spin-polarised): 8 to 10 s each on 4 vCPUs, summing to 27 s.", "r²SCAN single point, 3 runs (64 atoms, 6×6×6 k-mesh, spin-polarised): 81 s to 2.3 min each on 16 vCPUs (AMD EPYC), summing to 5.3 min.", "r²SCAN relaxation in a fixed cell, 6 runs (64 atoms, 3×3×3 k-mesh, spin-polarised): from 28 s (3 steps) to 57 s (4 steps) on 16 vCPUs (AMD EPYC), summing to 4.3 min.", "Together these used 2.6 vCPU-hours.", "Its runs, timed or not, include those on the perfect crystal, but not any shared ones behind its elements' energies and its competing phases."]}}